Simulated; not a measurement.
{"formula": "YPt5Si", "space_group": "P4/mmm", "property": "Bader charges", "method": {"name": "r²SCAN, with Bader's analysis of the density", "program": "our DFT code", "known_error": "In our tests on over 100 crystals, our DFT code's and VASP's mean charges of an element differed by 0.01 e in the median, and by about 0.3 e at most, in perchlorates, where our DFT code's match a calculation with all the electrons."}, "notes": ["A Bader charge is not an oxidation state: in a salt it's usually smaller, and in an alloy it also counts how the atoms share the space.", "Our own script averages the atoms' charges, and gives any maximum of the density on a bond between two like atoms of a non-metal or metalloid to those atoms.", "Electrons between the atoms, as in an electride, count as an atom's unless the density has a maximum there.", "The values leave out spin–orbit coupling."], "values": {"mean_charges_e": {"Y": 1.8, "Pt": -0.67, "Si": 1.54}, "mean_basin_volumes_Å3": {"Y": 12.1, "Pt": 19.1, "Si": 7.8}}, "structure": {"cell": {"a": 4.009, "c": 7.171}, "sites": [["Y", "1a", 0, 0, 0], ["Pt", "1c", 0.5, 0.5, 0], ["Pt", "4i", 0, 0.5, 0.2994], ["Si", "1d", 0.5, 0.5, 0.5]], "relaxed_in": "r²SCAN", "starting_structure": "a calculated one from the Alexandria database"}, "ground_state": {"method": "r²SCAN", "program": "our DFT code", "energy_above_hull_meV_per_atom": 0, "magnetic_order": "none"}, "run_times": {"this_property": ["Our DFT code, r²SCAN single point with Bader charges (7 atoms, 720 k-points): 25 s on 4 vCPUs (AMD EPYC)."]}}